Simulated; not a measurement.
{"formula": "Zr3ZnAl2", "space_group": "P4/mmm", "property": "Bader charges", "method": {"name": "r²SCAN, with Bader's analysis of the density", "program": "our DFT code", "known_error": "In our tests on over 100 crystals, our DFT code's and VASP's mean charges of an element differed by 0.01 e in the median, and by about 0.3 e at most, in perchlorates, where our DFT code's match a calculation with all the electrons."}, "notes": ["Sites are numbered by element in the order of the structure's list, and are given only where an element's atoms differ by 0.05 e or more.", "A Bader charge is not an oxidation state: in a salt it's usually smaller, and in an alloy it also counts how the atoms share the space.", "Our own script averages the atoms' charges, and gives any maximum of the density on a bond between two like atoms of a non-metal or metalloid to those atoms.", "Electrons between the atoms, as in an electride, count as an atom's unless the density has a maximum there."], "structure": {"cell": {"a": 3.048, "c": 12.214}, "sites": [["Zr", "1a", 0, 0, 0], ["Zr", "2g", 0, 0, 0.3384], ["Zn", "1d", 0.5, 0.5, 0.5], ["Al", "2h", 0.5, 0.5, 0.1701]], "relaxed_in": "r²SCAN", "starting_structure": "a calculated one from the Alexandria database"}, "values": {"mean_charges_e": {"Zr": 0.84, "Zn": -0.98, "Al": -0.78}, "charges_of_unlike_sites_e": {"Zr1": 0.76, "Zr2": 0.88}, "mean_basin_volumes_Å3": {"Zr": 17.4, "Zn": 19.7, "Al": 20.8}}, "ground_state": {"method": "r²SCAN", "program": "our DFT code", "energy_above_hull_meV_per_atom": 74, "magnetic_order": "none"}, "run_times": {"this_property": ["Our DFT code, r²SCAN single point with Bader charges (6 atoms, 768 k-points): 13 s on 4 vCPUs (AMD EPYC)."]}}